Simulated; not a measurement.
{"formula": "AgBO2", "space_group": "Cc", "property": "point defect", "of": {"defect": "Si on B's site"}, "method": {"name": "HSE06 supercell at one k-point, with the atoms held where r²SCAN left them after a search in PBEsol, and corrected for its size", "program": "VASP 6.6.1, with our DFT code for the band gap and the permittivities, and pydefect 0.10.1 for the correction", "known_error": "Twenty donors' levels were 0.13 eV from measured ones on average, but the eight deeper than 0.1 eV were 0.3 off and the worst 1.2."}, "notes": ["Charges from +1 to −1 were calculated, in a supercell of 72 atoms whose images lie 10.4 Å apart. There, at one mean-value k-point, away from Γ, VASP relaxed nine defect structures with PBEsol, and then, with r²SCAN, the best at each charge that the defect held. A relaxation stops, often at its first step in the second functional, once it is predicted to gain under 4 meV more in the first or 8 meV in the second, and that gain is counted. One that runs out of steps may have up to 50 meV left. The size correction (after Kumagai and Oba) uses a static permittivity of 4.4 to 7.5 by axis.", "Only the nearest neighbours are listed, so longer bonds may be left out.", "The remaining notes are on the crystal's structure and ground state.", "r²SCAN puts Cu's and Ag's filled d levels too high, so such a compound's gap is typically 0.8 to 1.5 eV too narrow, and can close."], "caution": "Some of these results are doubtful; see the notes after them.", "structure": {"cell": {"a": 4.263, "b": 12.31, "c": 4.413, "beta": 99.51}, "sites": [["Ag", "4a", 0, 0.2405, 0], ["B", "4a", 0.1445, 0.0493, 0.6115], ["O", "4a", 0.0832, 0.0366, 0.2938], ["O", "4a", 0.2612, 0.1445, 0.7315]], "relaxed_in": "r²SCAN", "starting_structure": "a calculated one from the Open Quantum Materials Database"}, "values": {"host_band_gap_eV": 2.77, "stable_charges": [1, 0, -1], "transition_levels": [{"charges": "+1/0", "above_valence_band_eV": 0.76, "below_conduction_band_eV": 2.01}, {"charges": "0/-1", "above_valence_band_eV": 1.14, "below_conduction_band_eV": 1.64}]}, "ground_state": {"method": "r²SCAN", "program": "our DFT code", "energy_above_hull_meV_per_atom": 63, "magnetic_order": "none"}, "notes_on_the_results": {"notes": ["VASP then ran HSE06 on three of the defect's structures and on the perfect cell, with the atoms held. Those are the states that were stable in r²SCAN or might become so, and the hybrid hasn't tested any other charge. The valence-band top is the perfect cell's highest level, moved by r²SCAN's step from its k-point to the true top, and the gap of 2.8 eV is HSE06's by our DFT code.", "As the Fermi level rises through the gap, the defect's charge goes from +1 to 0, then −1. (+1/0) lies 0.76 eV above the valence-band top and 2.01 eV below the conduction-band bottom. (0/−1) lies 1.14 eV above the valence-band top and 1.64 eV below the conduction-band bottom.", "Counting from the valence-band top, the study from r²SCAN's energies, in the same gap, has (+1/0) at 0.74 eV; (0/−1) at 1.19 eV.", "At a charge of +1, it has 3 O at 1.58 Å, where B had 3 O at 1.35 to 1.39 Å, and lies 0.7 Å off the site, and 2 O atoms have moved 0.6 to 0.8 Å off their sites. At a charge of 0, with one unpaired electron and 63% of the atoms' spin on one Ag, one Si and one O, it has 3 O at 1.63 Å, where B had 3 O at 1.35 to 1.39 Å, and lies 0.7 Å off the site. At a charge of −1, it has 3 O at 1.61 to 1.68 Å, where B had 3 O at 1.35 to 1.39 Å, and lies 0.4 Å off the site, and one O atom has moved 1.0 Å off its site.", "At a charge of +1, HSE06 leaves a force of 0.7 eV/Å, net of any in the perfect cell, on an atom, so that state might gain up to some tenths of an eV by relaxing.", "HSE06 often makes so wide a gap too narrow, by a few tenths of an eV or, in the widest, by over 2 eV, so levels may lie further from one edge or both than is given, and one just inside the true gap may be missed.", "The remaining notes are on the crystal's structure and ground state.", "Another structure of this formula, one from the Materials Project in space group Pbcn, lies 63 meV per atom below the crystal."]}, "run_times": {"this_property": ["Our DFT code, r²SCAN single point (8 atoms, 80 k-points): 17 s on 4 vCPUs (AMD EPYC 7R43).", "Our DFT code, HSE06 single point (8 atoms, 80 k-points): 35 s on 16 vCPUs (AMD EPYC).", "Our DFT code, r²SCAN single point with band energies (8 atoms, 240 k-points, bands at 4 k-points): 17 s on 4 vCPUs (AMD EPYC).", "Our DFT code, r²SCAN DFPT Γ-point phonons, permittivity and Born charges with their ground state (8 atoms, 135 k-points, further k-points of its own for the field's response): 34 s on 16 vCPUs (AMD EPYC).", "pydefect, finite-size charge corrections, 11 runs: 2 to 3 s each on 4 vCPUs, summing to 27 s.", "Its runs, timed or not, include those on the perfect crystal, and the semilocal search for the defect's structures."]}}